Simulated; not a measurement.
{"fragment": "Ti(C6H6)2", "formula": "TiC12H12", "abbreviations": {"C6H6": "benzene, C6H6"}, "face": "TiN(100)", "about": "Part of a network of reactions for the thermal atomic layer deposition of TiN on itself. The slab was cut from the crystal at rev-vdW-DF2's lattice (a = 4.230 Å), and is 6.4 Å thick, with its lowest 50% of atoms held and N and Ti outermost. In rev-vdW-DF2 it had the lowest surface energy of 6 endings with the film's own formula, of 6 low-index faces that aren't polar, each in its smallest cell. In rev-vdW-DF2's tests of this slab with Cl, CO and an adatom, a finer k-mesh than the energies' moved an energy of adsorption by up to 0.03 eV (1.4%), a wider cell (where the site was the same) by 0.010 eV (0.5%), and more held layers by 0.12 eV (6.2%), where the percentages are of those energies' mean size. Its low work function can bring the program's warning of density in the vacuum, but 7.5 Å more vacuum moved the energies of NH₃, NH₂ and Br by under 0.001 eV (0.1% of their binding). Vibrations are taken on a rigid slab, so by the reduced mass the stretch of a bond to one of its N, other than H's, can be a quarter or more too low.", "method": "Plane-wave PAW DFT. rev-vdW-DF2 made the structures and vibrations, from starts that learned potentials proposed, and r²SCAN+rVV10, optB88-vdW and RPBE are single points on those structures. optB88-vdW is close kin to rev-vdW-DF2, so their agreement shows little, and RPBE has no dispersion, so it binds large fragments too weakly. A star marks what is adsorbed. Each fragment is alone in its cell on a clean face, where a film that grows is crowded and rough. Energies are electronic, with no zero-point energy unless they say so. The slab is Ti60N60, with its lowest 60 atoms held, in a cell of 1.34 nm² by 27.5 Å, with a dipole correction. Its k-mesh is 2×2 shifted for structures and 2×2 shifted for energies, which are extrapolated from a Gaussian smearing of 0.2 eV. Each energy had a search for lower electronic states. rev-vdW-DF2's also tested for a magnet, and the other methods have spin only where it found one. Free molecules and solids were relaxed in rev-vdW-DF2 too, in cells and meshes of their own, and each method has one cutoff for them and the slab. Atoms count as bonded within 1.22 times the sum of their covalent radii plus 0.1 Å, and hollows of different stacking aren't told apart. Wavenumbers are with the slab held still, so by the reduced mass the stretch of a bond to one of its atoms is too low, by up to about half where that atom is much the lighter.", "search": "The learned potential PET-MAD relaxed 112 starts, which were made by bringing the free molecule down onto the face, so a form that lies behind a barrier isn't among them. It then tried 96 changes to the lowest. Another learned potential relaxed 144 more starts. DFT relaxed 4 of the proposed structures. Its metal stayed off the slab. ", "known_errors": ["Against 9 binding energies of H, O and small molecules on Ru, Rh and Ir, derived from measurements, the mean absolute error was 0.33 eV (29% of the mean size) in rev-vdW-DF2, 0.49 (43%) in r²SCAN+rVV10, 0.33 (29%) in optB88-vdW and 0.29 (25%) in RPBE. In rev-vdW-DF2, all of them were too strong. RPBE's error is mostly that of NH₃ and two alkanes, which it binds too weakly or not at all. In rev-vdW-DF2, 7 differences between them of over 0.2 eV (0.61 on average) were 25% off, and 100% had the right sign. So rev-vdW-DF2 missed our pass mark (0.2 eV and 25%, with differences under 50% off and 85% right in sign). Trends between faces are barely tested. No measured case had a halogen, a precursor or a large ligand, or was on Mo or a compound.", "In all 26 whole reactions that were checked against tabulated enthalpies (of metal halides, carbonyls and RuO₄), all four methods put the way from the gaseous precursor to the film too far uphill, by a mean 1.6 to 1.9 eV a molecule (47% to 57% of the mean size). Their spread doesn't show this error, and how it's shared among the steps is unknown.", "A random 75 early fragments were searched again, about three times as hard and from another seed. In rev-vdW-DF2 that found a state over 0.1 eV lower (3% of a mean formation energy) in 6 of them, by at most 0.8 eV. The larger ones among them had had about 50 to 65 starts on PET-MAD, where later ones have 112."], "adsorption_energy_eV": {"reaction": "Ti(C6H6)2(g) → Ti(C6H6)2*", "rev-vdW-DF2": -0.93, "r²SCAN+rVV10": -1.15, "optB88-vdW": -1.09, "RPBE": 0.44, "range": "1.59 eV, 176% of their mean size (0.22 eV without RPBE)", "signs": "differ, but only by RPBE's"}, "formation_energy_eV": {"reaction": "Ti(solid) + 12 CH4(g) → Ti(C6H6)2* + 18 H2(g)", "rev-vdW-DF2": 11.67, "r²SCAN+rVV10": 13.16, "optB88-vdW": 11.43, "RPBE": 14.88, "range": "3.45 eV, 27% of their mean size (1.73 eV without RPBE)", "signs": "agree"}, "desorption": {"about": "Whole, by detailed balance with an ideal gas, assuming that every collision sticks with no barrier, on 15 sites a nm². It may react sooner. The adsorbate's atoms vibrate harmonically on a rigid slab, with imaginary modes and those under 50 cm⁻¹ raised to that, which understates the entropy of what is loosely bound.", "°C": [200, 300, 400], "rev-vdW-DF2_zero_point_change_on_adsorbing_eV": 0.0, "free_energy_of_adsorption_at_10_Pa_eV": {"rev-vdW-DF2": [0.35, 0.61, 0.87], "r²SCAN+rVV10": [0.14, 0.4, 0.65], "optB88-vdW": [0.2, 0.46, 0.71]}, "log10_rate_constant_per_s": {"rev-vdW-DF2": [7.5, 9.1, 10.2], "r²SCAN+rVV10": [5.2, 7.2, 8.5], "optB88-vdW": [5.9, 7.7, 9.0], "range": [2.3, 1.9, 1.7]}, "unbound_at_this_structure_or_too_weakly_bound_for_a_rate_in": ["RPBE"]}, "in_rev-vdW-DF2": {"bonded": "no bond to the slab", "bonds_to_the_slab_Å": "none, and the nearest contact is 2.85 Å", "own_bonds_Å": {"Ti1–C2": 2.24, "Ti1–C4": 2.22, "C2–C4": 1.44, "Ti1–C6": 2.23, "C4–C6": 1.43, "Ti1–C8": 2.24, "C6–C8": 1.45, "Ti1–C10": 2.22, "C8–C10": 1.44, "Ti1–C12": 2.23, "C2–C12": 1.45, "C10–C12": 1.43, "Ti1–C14": 2.27, "Ti1–C16": 2.27, "C14–C16": 1.43, "Ti1–C18": 2.29, "C16–C18": 1.42, "Ti1–C20": 2.27, "C18–C20": 1.42, "Ti1–C22": 2.27, "C20–C22": 1.43, "Ti1–C24": 2.29, "C14–C24": 1.42, "C22–C24": 1.42}, "bader_charge_e": -0.25, "bader_charges_e": {"Ti1": 1.41, "C2": -0.24, "C4": -0.19, "C6": -0.2, "C8": -0.24, "C10": -0.19, "C12": -0.2, "C14": -0.14, "C16": -0.15, "C18": -0.13, "C20": -0.14, "C22": -0.15, "C24": -0.13}, "work_function_eV": {"clean": 3.18, "with_it": 2.95}, "moment_of_the_cell_μB": 0.33, "largest_move_of_a_slab_atom_Å": 0.1, "wavenumbers_cm-1": "32 42 45 57 59 62 72 112 131 253 312 315 396 407 420 434 437 455 456 529 594 594 599 602 616 687 690 703 722 723 761 773 774 805 815 837 880 914 938 949 958 976 990 992 1011 1077 1086 1103 1121 1122 1124 1286 1306 1337 1355 1375 1376 1381 1385 1409 1413 1460 1469 3065 3066 3089 3089 3092 3095 3098 3098 3101 3108 3112 3115", "poses_and_their_eV_above_it_on_the_structures_mesh": [["no bond to the slab", 0.0], ["no bond to the slab", 0.36]], "structure_Å": "Ti1 0.00 0.00 4.37; C2 -0.80 -1.20 2.66; H3 -1.41 -2.10 2.78; C4 0.64 -1.29 2.67; H5 1.11 -2.27 2.74; C6 1.43 -0.10 2.67; H7 2.52 -0.17 2.74; C8 0.80 1.19 2.65; H9 1.40 2.10 2.77; C10 -0.64 1.29 2.67; H11 -1.12 2.26 2.73; C12 -1.44 0.10 2.67; H13 -2.52 0.16 2.74; C14 1.42 -0.11 6.13; H15 2.51 -0.19 6.11; C16 0.61 -1.29 6.13; H17 1.08 -2.27 6.11; C18 -0.80 -1.17 6.16; H19 -1.42 -2.06 6.15; C20 -1.42 0.11 6.14; H21 -2.50 0.20 6.12; C22 -0.60 1.29 6.13; H23 -1.07 2.28 6.10; C24 0.81 1.17 6.16; H25 1.43 2.07 6.14"}, "run_times": ["a search for a fragment's poses with the learned potential PET-MAD (145 atoms): 1,241 s on 16 vCPUs (AMD EPYC).", "relaxations with a learned potential, and not DFT (145 atoms): 38 s on one shared H100.", "rev-vdW-DF2 relaxation of a slab, 5 runs (120 to 145 atoms): 53 to 3,110 s each on 16 vCPUs (AMD EPYC, Intel Xeon).", "rev-vdW-DF2 single point on a slab, with a search for lower electronic states, 3 runs (120 to 145 atoms): 42 to 694 s each on 16 vCPUs (AMD EPYC, Intel Xeon).", "r²SCAN+rVV10 single point on a slab, with a search for lower electronic states, 2 runs (120 to 145 atoms): 413 to 1,164 s each on 16 vCPUs (Intel Xeon).", "optB88-vdW single point on a slab, with a search for lower electronic states, 2 runs (120 to 145 atoms): 58 to 534 s each on 16 vCPUs (AMD EPYC).", "RPBE single point on a slab, with a search for lower electronic states, 2 runs (120 to 145 atoms): 42 to 993 s each on 16 vCPUs (AMD EPYC, Intel Xeon).", "rev-vdW-DF2 force constants of an adsorbate by finite differences in the DFT code, 5 runs (145 atoms): 1,649 to 2,998 s each on 16 vCPUs (AMD EPYC, Intel Xeon)."]}